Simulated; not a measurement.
{"formula": "LuCoGe2", "space_group": "Cmcm", "property": "electric field gradients and quadrupole couplings", "method": {"name": "r²SCAN", "program": "dft", "known_error": "In our tests on 74 crystals, 83 quadrupole couplings of various elements lay typically 10% from the measured ones, and within 25% four times in five, though small ones can be far off."}, "notes": ["The gradients are for atoms at rest. Vzz is the tensor's principal value of largest size. A coupling is the size of eQVzz/h, for the isotope's tabulated quadrupole moment Q (Stone, IAEA, INDC(NDS)-0833, 2021). A site's number counts its element's sites in the structure's order.", "Spin–orbit coupling is left out, which can move the gradients at and beside Lu. In our tests it moved some heavy elements' by next to nothing, and Bi's in Bi₂Se₃ by over half.", "The remaining notes are on the crystal's structure and ground state.", "A real form can lie above another if it is made at high pressure or temperature. DFT can also misrank two forms, as r²SCAN puts rutile above anatase, and hcp Co above bcc.", "r²SCAN puts the magnetic metals Cr, Fe and Co too low in energy beside many of their compounds, so one that has been made can seem unstable, most of all where that element is among its competing phases."], "caution": "Some of these results are doubtful; see the notes after them.", "structure": {"cell": {"a": 4.035, "b": 16.531, "c": 4.052}, "sites": [["Lu", "4c", 0, 0.1114, 0.25], ["Co", "4c", 0, 0.3213, 0.25], ["Ge", "4c", 0, 0.4557, 0.25], ["Ge", "4c", 0, 0.7493, 0.25]], "relaxed_in": "r²SCAN", "starting_structure": "a calculated one from the Materials Project"}, "values": {"sites": {"Lu": {"Vzz_1e21_V_per_m2": 9.85, "asymmetry": 0.15, "isotope": "175Lu", "quadrupole_coupling_size_MHz": 831, "highest_NQR_line_MHz": 178}, "Co": {"Vzz_1e21_V_per_m2": 0.3, "asymmetry": 0.08, "Vzz_axis": "along a", "isotope": "59Co", "quadrupole_coupling_size_MHz": 3.0, "highest_NQR_line_MHz": 0.643}, "Ge1": {"Vzz_1e21_V_per_m2": 7.81, "asymmetry": 0.68, "isotope": "73Ge", "quadrupole_coupling_size_MHz": 37.0, "highest_NQR_line_MHz": 5.93}, "Ge2": {"Vzz_1e21_V_per_m2": -5.37, "asymmetry": 0.08, "isotope": "73Ge", "quadrupole_coupling_size_MHz": 25.5, "highest_NQR_line_MHz": 4.24}}}, "ground_state": {"method": "r²SCAN", "program": "dft", "energy_above_hull_meV_per_atom": 51, "magnetic_order": "none"}, "notes_on_the_results": {"notes": ["At Co, a coarser mesh of k-points changes the gradient by 15%.", "By Löwdin's projections, Co's d orbitals hold 8.07 electrons, and dxy + dx²−y² − (dxz + dyz)/2 − dz² is 0.00, with z along the axis of Vzz. These counts move charge from anions to cations, so they compare only between sites with like neighbours, and to about 0.03 electron. A positive imbalance makes Vzz more positive, but uneven p orbitals, which aren't counted, often outweigh it.", "At Lu, Ge1 and Ge2, a coarser mesh of k-points may change the gradient by up to a quarter, or by 0.04 × 10²¹ V/m² where it is small.", "The remaining notes are on the crystal's structure and ground state.", "Another structure of this formula, one built by analogy with a form of LuNiGe₂, in space group Immm, lies 41 meV per atom below the crystal."]}, "run_times": {"this_property": ["r²SCAN single point with electric field gradients, 2 runs (8 atoms): 23 s (1,440 k-points) and 39 s (2,940 k-points) on 16 vCPUs (AMD EPYC).", "r²SCAN single point (8 atoms, 630 k-points): 47 s on 4 vCPUs (AMD EPYC).", "Together these used 20 vCPU-minutes."]}}